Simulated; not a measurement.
{"formula": "FePt5", "space_group": "Cmmm", "property": "surface energy and work function", "of": {"face": "(0 0 1)", "terminations": ["3 Pt, with FePt2 at 1.97 Å beneath it as cut", "FePt2, with 3 Pt at 1.97 Å beneath it as cut"]}, "method": {"name": "r²SCAN on a slab", "program": "dft", "known_error": "In our r²SCAN tests on four faces of Fe and Ni, work functions were 0.25 to 1.0 eV too low, and Fe's mean surface energy matched measurement; other magnets' are untested."}, "notes": ["The slab was started in the crystal's magnetic order, and no other was tried at the face.", "The surface stress is rough: in our test on one face of a metal, it went from 0.8 to 1.9 N/m with the mesh and the thickness.", "The moments are sizes, for each element's outermost atoms, however deep those lie. Each is within a sphere whose radius is about 0.4 of its atom's shortest bond, so a change in that bond at the face changes the value by that alone.", "The cut breaks 35.2 Pt–Pt (2.71 to 2.84 Å) and 17.6 Fe–Pt (2.75 to 2.76 Å) bonds per nm², for the two new faces together.", "The slab's two sides differ, so its energy and stress are their means, and any pair of numbers is in the order of the terminations.", "The slab is bare and stoichiometric. A learned potential (PET-OMat) chose its cut and starting positions, from which r²SCAN relaxed it, with its middle held. A reconstruction may have been missed, and no other thickness was tried.", "The values leave out spin–orbit coupling.", "The remaining notes are on the crystal's structure and ground state.", "r²SCAN can give a metal moments that are too large, or that the real one lacks, and can choose the wrong order."], "structure": {"cell": {"a": 3.888, "b": 11.696, "c": 3.931}, "sites": [["Fe", "2a", 0, 0, 0], ["Pt", "2c", 0.5, 0, 0.5], ["Pt", "4i", 0, 0.3404, 0], ["Pt", "4j", 0, 0.1646, 0.5]], "relaxed_in": "r²SCAN", "starting_structure": "a calculated one from the Open Quantum Materials Database", "slab": {"atoms": 18, "thickness_A": 11.8, "surface_cell": {"a": 3.89, "b": 6.16, "gamma": 108.4}}}, "values": {"mean_surface_energy_J_per_m2": 2.17, "work_function_eV": [5.47, 5.25], "mean_tensile_surface_stress_averaged_over_directions_N_per_m": 2.8, "outer_atoms_move_out_from_slab_middle_A": [{"Pt": -0.08}, {"Fe": -0.09, "Pt": -0.03}], "moment_within_spheres_of_topmost_atoms_μB": [{"Pt": 0.28, "Fe": 3.55}, {"Pt": 0.32, "Fe": 3.6}], "their_moment_within_spheres_in_the_crystal_μB": [{"Pt": 0.38, "Fe": 3.56}, {"Pt": 0.35, "Fe": 3.56}]}, "ground_state": {"method": "r²SCAN", "program": "dft", "energy_above_hull_meV_per_atom": 0, "magnetic_order": "ferromagnetic"}, "run_times": {"this_property": ["The learned potential PET-OMat, first guess at the structure, which DFT may not use (6 atoms): 6 s on 4 vCPUs (AMD EPYC).", "The learned potential PET-OMat, screening and relaxations of candidate slabs, 3 runs (at most 96 atoms): from 17 s (1 face) to 2.3 min (13 faces) on 16 vCPUs (AMD EPYC), summing to 3.5 min.", "r²SCAN relaxation in a fixed cell (30 atoms, 35 k-points, spin-polarised, cell with vacuum, 4 steps): 6 s on one H100 GPU.", "r²SCAN relaxation in a fixed cell (12 atoms, 100 k-points, spin-polarised, cell with vacuum, 5 steps): 44 s on 4 vCPUs (AMD EPYC 9R45).", "r²SCAN single point (30 atoms, 80 k-points, spin-polarised, cell with vacuum): 6 s on one H100 GPU.", "r²SCAN single point, 3 runs (spin-polarised): from 77 s (6 atoms, 2,352 k-points) to 3.1 min (12 atoms, 196 k-points, cell with vacuum) on 4 vCPUs (Intel Xeon), summing to 6.6 min.", "r²SCAN relaxation in a fixed cell (18 atoms, 60 k-points, spin-polarised, cell with vacuum, 4 steps): 70 s on 16 vCPUs (AMD EPYC).", "r²SCAN single point, 2 runs (spin-polarised): 26 s (6 atoms, 3,332 k-points) and 82 s (18 atoms, 196 k-points, cell with vacuum) on 16 vCPUs (AMD EPYC).", "Together these used 2.2 vCPU-hours and 12 s of an H100.", "These runs were for 3 cuts of its faces together."]}}